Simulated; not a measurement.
{"formula": "C10H8N2O4S", "space_group": "P-1", "property": "effective masses", "method": {"name": "r²SCAN+rVV10 without spin–orbit coupling or phonons, as the bare bands' conductivity masses, averaged over each edge's carriers at 300 K", "program": "The DFT code and BoltzTraP2 26.3.1"}, "notes": ["A carrier's mass is the harmonic mean over directions.", "The distance to the next band is the least at one k-point, among the states within 0.1 eV of the edge.", "Coordinates of k are in the reciprocal axes of the conventional cell.", "The remaining notes are on the crystal's structure and ground state.", "In a crystal of molecules, the gap in r²SCAN+rVV10 was typically 35 to 45% narrower than by G₀W₀ in our tests."], "values": {"electron_mass_mₑ": 3.4, "electron_masses_by_direction_mₑ": {"at 14° from [10−1]": 1.7, "at 15° from [1−10]": 4.3, "at 12° from [111]": 16}, "electron_density_of_states_mass_mₑ": 5.1, "effective_density_of_conduction_states_at_300_K_per_cm3": 2.9e+20, "conduction_bottom_at": "zone-boundary point k = (0.5, 0, 0)", "distance_to_the_next_conduction_band_eV": 0.38, "hole_mass_mₑ": 5.0, "hole_masses_by_direction_mₑ": {"at 8° from the normal to the bc plane": 2.5, "at 4° from b": 5.5, "at 4° from the normal to the ab plane": 42}, "hole_density_of_states_mass_mₑ": 5.5, "effective_density_of_valence_states_at_300_K_per_cm3": 3.3e+20, "valence_top_at": "Γ", "distance_to_the_next_valence_band_eV": 0.26}, "structure": {"cell": {"a": 6.981, "b": 8.152, "c": 9.946, "alpha": 111.55, "beta": 89.87, "gamma": 109.46}, "sites": [["C", "2i", 0.0195, 0.2485, 0.0685], ["C", "2i", 0.0521, 0.2875, 0.8034], ["C", "2i", 0.1073, 0.8666, 0.1883], ["C", "2i", 0.1228, 0.8835, 0.0562], ["C", "2i", 0.1743, 0.4008, 0.062], ["C", "2i", 0.1949, 0.4251, 0.9284], ["C", "2i", 0.2192, 0.4531, 0.6603], ["C", "2i", 0.2279, 0.4525, 0.5171], ["C", "2i", 0.3468, 0.5792, 0.9135], ["C", "2i", 0.3599, 0.5943, 0.7797], ["H", "2i", -0.0025, 0.7711, 0.8296], ["H", "2i", 0.0294, 0.7949, 0.419], ["H", "2i", 0.2146, 0.9679, 0.2848], ["H", "2i", 0.2458, 0.9988, 0.045], ["H", "2i", 0.2805, 0.505, 0.1582], ["H", "2i", 0.4533, 0.6883, 1.0085], ["H", "2i", 0.4738, 0.7106, 0.7634], ["H", "2i", 0.4855, 0.8148, 0.4312], ["O", "2i", 0.1533, 0.9444, 0.5803], ["O", "2i", 0.3339, 0.0345, 0.8209], ["O", "2i", 0.4597, 0.8721, 0.6016], ["O", "2i", 0.4857, 0.201, 0.6711], ["N", "2i", 0.0713, 0.3083, 0.6744], ["N", "2i", 0.2374, 0.4513, 0.4009], ["S", "2i", 0.349, 0.0007, 0.6691]], "relaxed_in": "r²SCAN+rVV10", "starting_structure": "a measured one from the Crystallography Open Database"}, "ground_state": {"method": "r²SCAN+rVV10", "program": "dft", "energy_above_hull_meV_per_atom": 248, "magnetic_order": "none"}, "notes_on_the_results": {"on_the_method": {"known_error": "We have no test on crystals of molecules or on bands as narrow as its electrons' and holes', whose masses depend strongly on the functional, and whose real carriers often hop as small polarons."}}, "run_times": {"this_property": ["r²SCAN+rVV10 single point with band energies, 6 runs (50 atoms, 24 k-points): from 8 s (bands at 1 k-point) to 40 s (bands at 320 k-points) on 16 vCPUs (AMD EPYC), summing to 2.5 min.", "BoltzTraP2, band interpolation and Boltzmann transport (50 atoms, 6 bands, 584 irreducible k-points): 5 s on 4 vCPUs (Intel Xeon).", "Together these used 40 vCPU-minutes."]}}